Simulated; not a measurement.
{"formula": "Rb2GeAs2", "space_group": "Ibam", "property": "electric field gradients and quadrupole couplings", "method": {"name": "r²SCAN+rVV10", "program": "dft", "known_error": "In our tests on 74 crystals, 83 quadrupole couplings of various elements lay typically 10% from the measured ones, and within 25% four times in five, though small ones can be far off."}, "notes": ["The gradients are for atoms at rest. Vzz is the tensor's principal value of largest size. A coupling is the size of eQVzz/h, for the isotope's tabulated quadrupole moment Q (Stone, IAEA, INDC(NDS)-0833, 2021).", "The remaining notes are on the crystal's structure and ground state.", "The gap in r²SCAN+rVV10 is typically 20 to 30% too narrow, by our tests."], "caution": "Some of these results are doubtful; see the notes after them.", "values": {"sites": {"Rb": {"Vzz_1e21_V_per_m2": 4.65, "asymmetry": 0.59, "isotope": "87Rb", "quadrupole_coupling_size_MHz": 15.0, "highest_NQR_line_MHz": 7.93}, "Ge": {"Vzz_1e21_V_per_m2": 0.79, "asymmetry": 0.87, "isotope": "73Ge", "quadrupole_coupling_size_MHz": 3.76, "highest_NQR_line_MHz": 0.587}, "As": {"Vzz_1e21_V_per_m2": -22.5, "asymmetry": 0.74, "Vzz_axis": "at 87° to its shortest bond (to Ge)", "isotope": "75As", "quadrupole_coupling_size_MHz": 169, "highest_NQR_line_MHz": 91.8}}}, "structure": {"cell": {"a": 7.242, "b": 13.837, "c": 6.566}, "sites": [["Rb", "8j", 0.1649, 0.3563, 0], ["Ge", "4a", 0, 0, 0.25], ["As", "8j", 0.1669, 0.0995, 0]], "relaxed_in": "r²SCAN+rVV10", "starting_structure": "a calculated one from the Alexandria database"}, "ground_state": {"method": "r²SCAN+rVV10", "program": "dft", "energy_above_hull_meV_per_atom": 0, "magnetic_order": "none"}, "notes_on_the_results": {"notes": ["By Löwdin's projections, As's p orbital along the axis of Vzz holds 1.69 electrons, and the two across it 1.18 each on average. These counts move charge from anions to cations, so they compare only between sites with like neighbours, and to about 0.03 electron. In our tests such counts followed large changes of a gradient, but not always those of about 10%.", "Where the asymmetry is near 1, Vzz's sign and axis say little."]}, "run_times": {"this_property": ["r²SCAN+rVV10 single point with electric field gradients (10 atoms, 135 k-points): 24 s on 4 vCPUs (Intel Xeon).", "r²SCAN+rVV10 single point (10 atoms, 135 k-points): 41 s on 4 vCPUs (Intel Xeon).", "Together these used 4.3 vCPU-minutes."]}}